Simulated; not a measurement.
{"formula": "Y2AsSe", "space_group": "R-3m", "property": "electric field gradients and quadrupole couplings", "method": {"name": "r²SCAN", "program": "dft", "known_error": "In our tests on 74 crystals, 83 quadrupole couplings of various elements lay typically 10% from the measured ones, and within 25% four times in five, though small ones can be far off."}, "notes": ["The gradients are for atoms at rest. Vzz is the tensor's principal value of largest size. A coupling is the size of eQVzz/h, for the isotope's tabulated quadrupole moment Q (Stone, IAEA, INDC(NDS)-0833, 2021)."], "caution": "Some of these results are doubtful; see the notes after them.", "structure": {"cell": {"a": 4.094, "c": 20.141}, "sites": [["Y", "6c", 0, 0, 0.2543], ["As", "3a", 0, 0, 0], ["Se", "3b", 0, 0, 0.5]], "relaxed_in": "r²SCAN", "starting_structure": "a calculated one from the Alexandria database"}, "values": {"sites": {"Y": {"Vzz_1e21_V_per_m2": 0.42, "asymmetry": 0.0}, "As": {"Vzz_1e21_V_per_m2": 1.15, "asymmetry": 0.0, "Vzz_axis": "along c", "isotope": "75As", "quadrupole_coupling_size_MHz": 8.63, "highest_NQR_line_MHz": 4.32}, "Se": {"Vzz_1e21_V_per_m2": -1.05, "asymmetry": 0.0}}}, "ground_state": {"method": "r²SCAN", "program": "dft", "energy_above_hull_meV_per_atom": 0, "magnetic_order": "none"}, "notes_on_the_results": {"notes": ["By Löwdin's projections, As's p orbital along the axis of Vzz holds 1.36 electrons, and the two across it 1.35 each on average. These counts move charge from anions to cations, so they compare only between sites with like neighbours, and to about 0.03 electron. In our tests an imbalance of under 0.2 electron followed the gradient poorly.", "At Y and Se, a coarser mesh of k-points may change the gradient by up to a quarter, or by 0.04 × 10²¹ V/m² where it is small."]}, "run_times": {"this_property": ["r²SCAN single point with electric field gradients (4 atoms, 10,976 k-points): 20 s on 16 vCPUs (AMD EPYC).", "r²SCAN single point with electric field gradients (4 atoms, 4,000 k-points): 29 s on 4 vCPUs (AMD EPYC).", "r²SCAN single point (4 atoms, 2,048 k-points): 15 s on 4 vCPUs (AMD EPYC).", "Together these used 8.3 vCPU-minutes."]}}